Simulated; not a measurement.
{"formula": "ZnTe", "space_group": "F-43m", "property": "spin–orbit splittings at the band edges", "method": {"name": "r²SCAN with spin–orbit coupling", "program": "dft", "known_error": "In our tests on 11 semiconductors with no atom heavier than tellurium, r²SCAN's split-off energies were typically 5% under the measured ones (in Carrier and Wei, arXiv:cond-mat/0403409), while its gaps are usually too narrow, and its spin splittings have had only one test against measurement (Sakano et al., arXiv:1205.3005)."}, "notes": ["The bands, and so the gap, were made self-consistent with spin–orbit coupling, with no atom moved.", "The remaining notes are on the crystal's structure and ground state.", "The gap in r²SCAN+rVV10 is typically 20 to 30% too narrow, by our tests.", "With spin–orbit coupling a gap in r²SCAN+rVV10 is usually too narrow, so it needn't be nearer the real one than the gap without."], "values": {"r²SCAN_gap_without_the_coupling_eV": 1.87, "r²SCAN_gap_with_the_coupling_eV": 1.6, "valence_top_at": "Γ", "conduction_bottom_at": "Γ", "valence_split_off_energy_eV": 0.87, "valence_spin_splitting_meV": 0, "conduction_spin_splitting_meV": 0, "conduction_spin_splitting_coefficient_α_eV_Å": "under 0.05"}, "measured": ["The measured band gap is 2.39 eV, at 2 K, taken here to be of the form with space group F-43m (quoted by Camargo-Martínez and Baquero, arXiv:1206.3780, 2012).", "A measured gap includes the effects of vibrations and of spin–orbit coupling, which usually narrow it, and an optical one is lower again by the exciton's binding. Where the gap is indirect, a value that isn't said to be direct or indirect may be the lowest direct gap.", "Measured: band gap 2.3 eV (bulk).", "Measured: band gap 2.25 eV (zinc blende).", "Measured: band gap 2.28 eV (zincblende, 300 K)."], "structure": {"cell": {"a": 6.082}, "sites": [["Zn", "4a", 0, 0, 0], ["Te", "4c", 0.25, 0.25, 0.25]], "relaxed_in": "r²SCAN+rVV10", "starting_structure": "a calculated one from the Materials Project"}, "ground_state": {"method": "r²SCAN+rVV10", "program": "dft", "energy_above_hull_meV_per_atom": 0, "magnetic_order": "none"}, "notes_on_the_results": {"notes": ["Without the coupling, the valence edge at Γ is a threefold level. With it, the edge there is fourfold, counting spins, and a twofold level lies 869 meV lower, which is the split-off energy.", "Without the coupling, the conduction edge isn't a threefold level that lies clear of the other bands, so it gets no split-off energy.", "Spins at the valence edge: the band's two branches lie within 1 meV of each other. At Γ the level is fourfold, or nearly, so no one Rashba coefficient describes it.", "Spins at the conduction edge: the band's two branches lie within 1 meV of each other. Near Γ they have no splitting that is linear in k, or one with a coefficient under 0.05 eV Å.", "The remaining notes are on the crystal's structure and ground state.", "The crystal's relaxation began in space group P3_1 with 6 atoms in the primitive cell, and ended within 0.03 Å of the higher symmetry of space group F-43m."]}, "run_times": {"this_property": ["r²SCAN single point, 2 runs (2 atoms): 2 s (9×9×9 k-mesh) and 4 s (6×6×6 k-mesh) on 4 vCPUs.", "r²SCAN single point with band energies, 2 runs (2 atoms, 6×6×6 k-mesh): 2 s (bands at 9 k-points) and 7 s (bands at 45 k-points) on 4 vCPUs.", "r²SCAN+SOC single point with band energies (2 atoms, 6×6×6 k-mesh, with a search for the band edges): 12 s on 4 vCPUs (AMD EPYC).", "Together these used 1.8 vCPU-minutes."]}}